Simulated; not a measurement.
{"formula": "K2Cu2US4", "space_group": "C2/m", "property": "effective masses", "method": {"name": "r²SCAN without spin–orbit coupling or phonons, as the bare bands' conductivity masses, averaged over each edge's carriers at 300 K", "program": "The DFT code and BoltzTraP2 26.3.1"}, "notes": ["A carrier's mass is the harmonic mean over directions.", "The distance to the next band is the least at one k-point, among the states within 0.1 eV of the edge.", "The moments are held in their order, which a real crystal may have lost at 300 K. Another order, even of nearly the same energy, can halve or double a heavy mass.", "Values are capped at 50 mₑ. A heavier mass is only rough, and the interpolation's noise can make it far too light.", "In reality an actinide's 5f bands are much changed by spin–orbit coupling and by correlation, which are left out, so the figures for any edge that is made of them are only a rough guide.", "The remaining notes are on the crystal's structure and ground state.", "A partly filled 5f shell has several states in r²SCAN, and a calculation can end in one that is up to 0.1 eV per atom above the lowest, with another gap and another ranking of the magnetic orders.", "The ground state's moments on uranium are the spins alone, without the orbital moments that spin–orbit coupling brings. The real moments on uranium, and their order, may be quite different, or they may vanish.", "r²SCAN puts the filled 5f levels of uranium too high and the empty ones too low, so the real gap may be much wider than r²SCAN's.", "r²SCAN can choose the wrong magnetic order, or give one to a crystal that really has none."], "caution": "Some of these results are doubtful; see the notes after them.", "structure": {"cell": {"a": 14.323, "b": 3.96, "c": 7.561, "beta": 110.1}, "sites": [["K", "4i", 0.1355, 0, 0.5631], ["Cu", "4i", 0.3184, 0, 0.0144], ["U", "2a", 0, 0, 0], ["S", "4i", 0.1999, 0, 0.172], ["S", "4i", 0.478, 0, 0.2336]], "relaxed_in": "r²SCAN", "starting_structure": "a calculated one, made by putting other elements into a structure from the Materials Project or the Crystallography Open Database and relaxing it with the learned potential PET-OMat"}, "values": {"electron_mass_mₑ": 15, "electron_masses_by_direction_mₑ": {"along b": 5.3, "at 7° from a": "over 50", "at 7° from the normal to the ab plane": "over 50"}, "electron_density_of_states_mass_mₑ": 11, "effective_density_of_conduction_states_at_300_K_per_cm3": 9.7e+20, "distance_to_the_next_conduction_band_of_its_spin_eV": 0.15, "hole_mass_mₑ": 1.9, "hole_masses_by_direction_mₑ": {"along b": 0.63, "at 26° from [101]": "over 50", "at 10° from [10−1]": "over 50"}, "hole_density_of_states_mass_mₑ": 5.3, "effective_density_of_valence_states_at_300_K_per_cm3": 3e+20, "distance_to_the_next_valence_band_of_its_spin_eV": 0.41}, "ground_state": {"method": "r²SCAN", "program": "dft", "energy_above_hull_meV_per_atom": 0, "magnetic_order": "antiferromagnetic", "kind_of_order_is_decided_in_this_method": false}, "notes_on_the_results": {"notes": ["Electrons: 5.32 mₑ along b, 100 at 7° from a and 310 at 7° from the normal to the ab plane, with a harmonic mean of 14.9. Their density-of-states mass, with all bands and valleys, is 11.4 mₑ. At the edge's own wavevector, the next band of its spin lies 0.20 eV higher. Among the states within 0.1 eV of the edge, that vertical distance falls to about 0.15 eV.", "Holes: 0.63 mₑ along b, 580 at 26° from [101] and 2500 at 10° from [10−1], with a harmonic mean of 1.89. Their density-of-states mass, with all bands and valleys, is 5.26 mₑ. At the edge's own wavevector, the next band of its spin lies 0.53 eV lower. Among the states within 0.1 eV of the edge, that vertical distance falls to about 0.41 eV.", "HSE06 puts a band edge in another valley, so the masses may differ from these.", "The gap of these bands, 0.58 eV, is well under HSE06's, 2.13, so their edges may be other states than the real ones, or have other shapes.", "The magnetic cell is twice as large as the crystal's primitive cell. That folds the bands, so the next band can be the same one, brought from another wavevector.", "The remaining notes are on the crystal's structure and ground state.", "The magnetic order is undecided, since the lowest states are too close to rank with confidence.", "The gap depends on the order: in r²SCAN and on the same k-points, another state, with a net moment of 2.0 μB per formula unit, has a gap that is 0.14 eV narrower."], "on_the_method": {"known_error": "We have no test on magnets or on bands as narrow as its electrons', whose masses depend strongly on the functional, and whose real carriers often hop as small polarons."}}, "run_times": {"this_property": ["r²SCAN single point with band energies, 6 runs (18 atoms, 120 k-points, spin-polarised): from 18 s (bands at 1 k-point) to 68 s (bands at 320 k-points) on 16 vCPUs (AMD EPYC), summing to 4.7 min.", "BoltzTraP2, band interpolation and Boltzmann transport (18 atoms, 10 bands, 408 irreducible k-points): 6 s on 4 vCPUs (AMD EPYC).", "Together these used 76 vCPU-minutes."]}}